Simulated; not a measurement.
{"formula": "MgZnTe2", "space_group": "I-42d", "property": "point defect", "of": {"defect": "Al on Zn's site"}, "method": {"name": "HSE06 supercell at one k-point, with the atoms held where r²SCAN+rVV10 left them after a search in PBEsol, and corrected for its size", "program": "VASP 6.6.1, with our DFT code for the band gap and the permittivities, and pydefect 0.10.1 for the correction", "known_error": "Twenty donors' levels were 0.13 eV from measured ones on average, but the eight deeper than 0.1 eV were 0.3 off and the worst 1.2."}, "notes": ["Charges from +1 to −1 were calculated, in a supercell of 48 atoms whose images lie 11.7 Å apart. There, at one mean-value k-point, away from Γ, VASP relaxed nine defect structures with PBEsol, and then, with r²SCAN+rVV10, the best at each charge that the defect held. A relaxation stops, often at its first step in the second functional, once it is predicted to gain under 4 meV more in the first or 8 meV in the second, and that gain is counted. One that runs out of steps may have up to 50 meV left. The size correction (after Kumagai and Oba) uses a static permittivity of 8.6 to 8.7 by axis.", "Only the nearest neighbours are listed, so longer bonds may be left out.", "The remaining notes are on the crystal's structure and ground state.", "The gap in r²SCAN+rVV10 is typically 20 to 30% too narrow, by our tests.", "With spin–orbit coupling a gap in r²SCAN+rVV10 is usually too narrow, so it needn't be nearer the real one than the gap without."], "caution": "Some of these results are doubtful; see the notes after them.", "values": {"host_band_gap_eV": 2.79, "stable_charges": [1, -1], "transition_levels": [{"charges": "+1/-1", "above_valence_band_eV": 2.43, "below_conduction_band_eV": 0.36}]}, "structure": {"cell": {"a": 6.289, "c": 12.42}, "sites": [["Mg", "4a", 0, 0, 0], ["Zn", "4b", 0, 0, 0.5], ["Te", "8d", 0.2686, 0.25, 0.125]], "relaxed_in": "r²SCAN+rVV10", "starting_structure": "a calculated one from the Alexandria database"}, "ground_state": {"method": "r²SCAN+rVV10", "program": "our DFT code", "energy_above_hull_meV_per_atom": 16, "magnetic_order": "none"}, "notes_on_the_results": {"notes": ["VASP then ran HSE06 on four of the defect's structures and on the perfect cell, with the atoms held. Those are the states that were stable in r²SCAN or might become so, and the hybrid hasn't tested any other charge. The valence-band top is the perfect cell's highest level, moved by r²SCAN's step from its k-point to the true top, and the gap of 2.8 eV is HSE06's by our DFT code. These values leave out spin–orbit coupling, which narrows the ground state's gap by 0.26 eV.", "As the Fermi level rises through the gap, the defect's charge goes from +1 to −1. (+1/−1) lies 2.43 eV above the valence-band top and 0.36 eV below the conduction-band bottom. It takes more than one electron at once (negative U), and there the charge 0 lies 0.31 eV higher.", "Counting from the valence-band top, the study from r²SCAN+rVV10's energies, in the same gap, has (+1/−1) at 2.39 eV.", "At a charge of +1, it has 4 Te at 2.65 Å, where Zn had 4 Te at 2.65 Å. At a charge of −1, it has 3 Te at 2.74 to 2.80 Å, 2 Mg at 2.95 Å and 1 Zn at 3.27 Å, where Zn had 4 Te at 2.65 Å (of which 1 Te is now 4.30 Å away), and lies 1.9 Å off the site.", "HSE06 often makes so wide a gap too narrow, by a few tenths of an eV or, in the widest, by over 2 eV, so levels may lie further from one edge or both than is given, and one just inside the true gap may be missed."]}, "run_times": {"this_property": ["Our DFT code, r²SCAN single point, 2 runs (8 atoms): 8 s (36 k-points) and 10 s (147 k-points) on 4 vCPUs (AMD EPYC).", "Our DFT code, r²SCAN single point with band energies, 3 runs (8 atoms): from 8 s (36 k-points, bands at 3 k-points) to 14 s (36 k-points, bands at 39 k-points) on 4 vCPUs (AMD EPYC), summing to 34 s.", "Our DFT code, HSE06 single point with band energies (8 atoms, 75 k-points, bands at 3 k-points): 77 s on 16 vCPUs (AMD EPYC).", "Our DFT code, r²SCAN DFPT Γ-point phonons, permittivity and Born charges with their ground state (8 atoms, 75 k-points, further k-points of its own for the field's response): 46 s on 16 vCPUs (AMD EPYC).", "pydefect, finite-size charge corrections, 14 runs: 2 to 3 s each on 4 vCPUs, summing to 30 s.", "Its runs, timed or not, include those on the perfect crystal, and the semilocal search for the defect's structures."]}}